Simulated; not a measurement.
{"material": "amorphous Zr₆₇W₂₁Si₁₂", "nominal_atomic_percent": {"Si": 12.0, "W": 21.0, "Zr": 67.0}, "how_its_cells_were_made": "The learned potential PET-MAD-S 1.6 cooled 6 melts of about 100 atoms (starting temperature 2600 to 3000 K) at 29 to 33 K/ps, with its pressure corrected to DFT's, to 45% of their starting temperature, and then to 300 K in a few ps. VASP, in r²SCAN at one k-point, without spin, then relaxed each glass's atoms and volume at 0 K. So fast a quench leaves more disorder than a real glass has, and the composition may really crystallise or unmix.", "cell": "Number 5 of 6. One cell's values scatter about the glass's.", "atoms_in_the_cell": {"Si": 12, "W": 21, "Zr": 67}, "structure": {"method": "A learned potential's quench, relaxed in r²SCAN by VASP.", "cubic_cell_side_angstrom": 12.693, "positions_angstrom": {"Si": [[10.12, 12.62, 10.12], [4.09, 10.41, 4.54], [8.74, 2.07, 7.16], [11.55, 3.98, 10.01], [11.66, 5.36, 0.19], [6.7, 5.61, 9.71], [8.33, 3.18, 12.26], [4.68, 7.52, 12.47], [1.11, 8.55, 2.49], [2.91, 4.16, 1.01], [6.96, 11.03, 11.13], [6.82, 4.04, 2.62]], "W": [[2.13, 6.37, 9.79], [8.89, 10.46, 9.52], [5.19, 0.2, 10.99], [7.94, 8.36, 5.47], [10.21, 9.35, 7.5], [4.69, 4.41, 8.44], [11.55, 4.56, 4.29], [10.78, 2.41, 3.32], [7.87, 10.61, 6.93], [3.19, 2.62, 2.93], [7.38, 6.31, 3.62], [3.2, 3.25, 6.81], [0.65, 0.88, 12.24], [3.14, 11.19, 6.77], [10.68, 5.78, 8.39], [11.02, 0.27, 1.93], [12.45, 6.32, 10.69], [8.83, 11.7, 2.32], [5.68, 11.98, 6.17], [8.41, 4.52, 7.97], [12.11, 8.53, 0.2]], "Zr": [[10.98, 2.44, 12.56], [2.57, 9.38, 8.49], [1.43, 11.02, 4.03], [1.52, 8.81, 11.07], [0.08, 7.75, 8.17], [9.93, 10.77, 4.88], [2.33, 12.06, 10.23], [7.17, 8.24, 11.1], [5.48, 10.51, 8.97], [8.34, 0.51, 12.0], [3.16, 6.24, 6.87], [1.24, 0.84, 7.39], [3.24, 0.75, 5.12], [0.34, 3.74, 1.93], [6.65, 8.53, 1.53], [9.04, 10.07, 0.07], [11.87, 6.7, 2.57], [6.4, 5.82, 6.54], [9.58, 6.17, 5.66], [8.4, 1.85, 2.03], [11.12, 3.25, 6.79], [9.25, 5.37, 10.83], [8.08, 7.67, 8.29], [1.02, 4.23, 8.45], [7.45, 0.15, 8.79], [11.69, 8.35, 5.03], [4.63, 7.45, 9.57], [12.16, 10.74, 9.46], [3.89, 12.19, 2.42], [1.77, 6.65, 0.43], [1.07, 0.81, 2.38], [6.38, 2.85, 10.27], [4.78, 4.21, 4.56], [4.93, 7.42, 4.32], [5.94, 1.35, 3.64], [5.55, 2.66, 0.68], [9.6, 7.28, 0.32], [11.5, 11.56, 12.22], [4.39, 10.23, 11.86], [4.39, 0.65, 8.21], [12.45, 1.38, 9.8], [10.53, 8.36, 10.35], [1.05, 3.85, 11.61], [11.93, 0.48, 4.9], [6.89, 5.51, 0.03], [2.15, 5.86, 3.53], [8.42, 0.49, 5.02], [10.34, 12.47, 7.49], [6.09, 2.46, 6.71], [9.28, 8.49, 2.99], [5.32, 8.97, 6.61], [2.16, 8.57, 5.31], [3.1, 1.35, 0.02], [11.59, 10.25, 2.41], [6.76, 10.53, 4.0], [9.41, 2.5, 9.67], [6.34, 11.95, 0.96], [0.24, 5.82, 6.05], [9.55, 4.72, 1.98], [3.08, 2.44, 9.86], [1.15, 3.05, 4.94], [1.55, 10.8, 0.7], [4.16, 4.9, 11.37], [4.81, 5.84, 1.9], [0.12, 10.63, 6.68], [3.7, 9.01, 2.08], [8.32, 3.58, 4.84]]}}, "density": {"method": "The volume that VASP's r²SCAN gave after the learned potential's quench.", "known_error": "Against 31 measured amorphous metals it was 3% high on average, and its root-mean-square error in a change was 9%.", "g_per_cm3": 8.37}, "resistivity": {"method": "Calculated by the Kubo–Greenwood formula, in r²SCAN without spin, by our plane-wave PAW DFT code, at 500 eV on a shifted 3×3×3 mesh. The formula's delta function is broadened to a half-width of 0.1 eV at 1/e of its height. The conductivity is averaged over the axes. The structure is VASP's relaxed one, with no thermal motion, so the temperature enters only by the Fermi function. Spin–orbit coupling, localisation beyond the cell, and a real sample's impurities, voids and surfaces are left out.", "known_error": "It narrowly missed our bar on 93 measured amorphous metals with under 40% of Mn, Fe and Co. It was about 10% low on average, and the root-mean-square error of the logarithm was 26% (32% among films), against 53% for one constant. By a split made afterwards, the 71 that are based on transition metals give 21% against 28%, with 83% of clearly different pairs in the right order, where our bar is 85%. All ten that measure over 300 µΩ cm came out at 0.4 to 0.7 of that. Only one of the 93 held nitrogen, and none was a boride or phosphide of an early transition metal.", "at_300_k_microohm_cm": 160.0, "at_other_broadenings_microohm_cm": {"0.05 eV": 162.0, "0.2 eV": 159.0, "0.4 eV": 156.0}, "notes_on_the_results": {"cautions": ["Among the checked alloys that were calculated at 100 to 200 µΩ cm, one constant did as well as this method (22%), so a small difference from another such alloy may not be real."]}}, "density_of_states": {"method": "Our sums over the same levels, in r²SCAN without spin, by our plane-wave PAW DFT code, each broadened by exp(−x²/s²) with s = 0.15 eV, and counting both spins.", "known_error": "It wasn't checked against measurements. A measured Sommerfeld coefficient is larger than the bare one, by the electrons' coupling to vibrations and spins.", "at_the_fermi_level_per_ev_and_atom": 0.9}, "run_times": ["r²SCAN ground state and Kubo–Greenwood sums in our DFT code (100 atoms): 288 s on 16 vCPUs (AMD EPYC)."]}